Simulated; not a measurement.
{"series": "The ions of SiH₄₋ₙ(vinyl)ₙ, in the gas", "what_changes": "the number of H ligands that vinyl replaces, n", "about": "These values are gathered from the members' own records, and the series may have further members that aren't given here. A pair of members is compared in the methods that have both. The methods disagree on it if two put it in opposite orders, each by more than any stated margin, and it's otherwise too close to tell if one is within that margin. Signs are counted likewise. A percentage is null where the mean size is within the margin. Agreement between methods doesn't show that they're right.", "quantities": [{"quantity": "the vertical ionisation energy, in eV", "methods_and_checks": ["Single points in PySCF, in a triple-zeta basis with diffuse functions (quadruple zeta for CCSD(T)), on ωB97X-D3(BJ) structures, with a shared spin–orbit shift and, unless the value is vertical, zero-point energy. A member may never have been made. The check that follows covers only the members that are marked as within it. On 58 measured vertical ionisation energies of main-group molecules (all closed-shell, and mostly halides, hydrides and organics), ωB97M-V is off by a mean of 0.14 eV (1.3%), which passes the limit of 3% that was set beforehand, as do its trends."], "members": [{"member": "SiH4", "note": "It's within the check.", "ωB97M-V": 12.59, "PBE0-D3(BJ)": 12.42, "r²SCAN-D4": 12.29, "B2GP-PLYP-D3(BJ)": 12.68, "CCSD(T)": 12.81}, {"member": "SiH3(vinyl)", "ωB97M-V": 10.28, "PBE0-D3(BJ)": 10.15, "r²SCAN-D4": 10.06, "B2GP-PLYP-D3(BJ)": 10.34, "CCSD(T)": 10.52}, {"member": "Si(vinyl)4", "ωB97M-V": 9.65, "PBE0-D3(BJ)": 9.2, "r²SCAN-D4": 8.94, "B2GP-PLYP-D3(BJ)": 9.71, "CCSD(T)": 9.85}], "agreement": {"margin": 0.05, "all methods": {"on_each_member's_sign": {"agree": 3, "disagree": 0}, "on_each_pair's_order": {"agree": 3, "disagree": 0}}, "PBE0-D3(BJ) against ωB97M-V": {"on_each_member's_sign": {"agree": 3, "disagree": 0}, "on_each_pair's_order": {"agree": 3, "disagree": 0}, "mean_difference": -0.25, "mean_absolute_difference_as_percent_of_the_mean_size": 2.3, "mean_absolute_difference_in_changes_between_members_as_percent_of_their_mean_size": 10.9}, "r²SCAN-D4 against ωB97M-V": {"on_each_member's_sign": {"agree": 3, "disagree": 0}, "on_each_pair's_order": {"agree": 3, "disagree": 0}, "mean_difference": -0.41, "mean_absolute_difference_as_percent_of_the_mean_size": 3.8, "mean_absolute_difference_in_changes_between_members_as_percent_of_their_mean_size": 16.7}, "B2GP-PLYP-D3(BJ) against ωB97M-V": {"on_each_member's_sign": {"agree": 3, "disagree": 0}, "on_each_pair's_order": {"agree": 3, "disagree": 0}, "mean_difference": 0.07, "mean_absolute_difference_as_percent_of_the_mean_size": 0.6, "mean_absolute_difference_in_changes_between_members_as_percent_of_their_mean_size": 1.0}, "CCSD(T) against ωB97M-V": {"on_each_member's_sign": {"agree": 3, "disagree": 0}, "on_each_pair's_order": {"agree": 3, "disagree": 0}, "mean_difference": 0.22, "mean_absolute_difference_as_percent_of_the_mean_size": 2.0, "mean_absolute_difference_in_changes_between_members_as_percent_of_their_mean_size": 1.4}}}, {"quantity": "the adiabatic ionisation energy, in eV", "methods_and_checks": ["Single points in PySCF, in a triple-zeta basis with diffuse functions (quadruple zeta for CCSD(T)), on ωB97X-D3(BJ) structures, with a shared spin–orbit shift and, unless the value is vertical, zero-point energy. A member may never have been made. Each ion has the lowest form that any start reached. Other isomers weren't searched for, and may lie lower. The check that follows covers only the members that are marked as within it. On 34 measured adiabatic ionisation energies of main-group molecules (mostly small hydrides, halides and alkyls, and none of Ga, In, Sn or Zn), ωB97M-V is off by a mean of 0.16 eV (1.6%), which passes the limit of 3% that was set beforehand, as do its trends."], "members": [{"member": "SiH4", "note": "SiH4⁺ has 1 new H–H contact at a bonding distance (0.79 Å). So this value isn't comparable with an intact ion's.", "ωB97M-V": 10.89, "PBE0-D3(BJ)": 10.78, "r²SCAN-D4": 10.77, "B2GP-PLYP-D3(BJ)": 10.85, "CCSD(T)": 10.97}, {"member": "SiH3(vinyl)", "ωB97M-V": 9.71, "PBE0-D3(BJ)": 9.63, "r²SCAN-D4": 9.54, "B2GP-PLYP-D3(BJ)": 9.77, "CCSD(T)": 9.93}, {"member": "Si(vinyl)4", "note": "Si(vinyl)4⁺ has 1 stretched or broken Si–C bond (2.93 Å), 1 new Si–C contact at a bonding distance (1.84 Å) and 1 new C–C contact at a bonding distance (1.42 Å). So this value isn't comparable with an intact ion's.", "ωB97M-V": 7.55, "PBE0-D3(BJ)": 7.23, "r²SCAN-D4": 7.16, "B2GP-PLYP-D3(BJ)": 7.6, "CCSD(T)": 7.78}], "agreement": {"margin": 0.05, "all methods": {"on_each_member's_sign": {"agree": 3, "disagree": 0}, "on_each_pair's_order": {"agree": 3, "disagree": 0}}, "PBE0-D3(BJ) against ωB97M-V": {"on_each_member's_sign": {"agree": 3, "disagree": 0}, "on_each_pair's_order": {"agree": 3, "disagree": 0}, "mean_difference": -0.17, "mean_absolute_difference_as_percent_of_the_mean_size": 1.8, "mean_absolute_difference_in_changes_between_members_as_percent_of_their_mean_size": 7.2}, "r²SCAN-D4 against ωB97M-V": {"on_each_member's_sign": {"agree": 3, "disagree": 0}, "on_each_pair's_order": {"agree": 3, "disagree": 0}, "mean_difference": -0.227, "mean_absolute_difference_as_percent_of_the_mean_size": 2.4, "mean_absolute_difference_in_changes_between_members_as_percent_of_their_mean_size": 8.1}, "B2GP-PLYP-D3(BJ) against ωB97M-V": {"on_each_member's_sign": {"agree": 3, "disagree": 0}, "on_each_pair's_order": {"agree": 3, "disagree": 0}, "mean_difference": 0.0233, "mean_absolute_difference_as_percent_of_the_mean_size": 0.5, "mean_absolute_difference_in_changes_between_members_as_percent_of_their_mean_size": 3.0}, "CCSD(T) against ωB97M-V": {"on_each_member's_sign": {"agree": 3, "disagree": 0}, "on_each_pair's_order": {"agree": 3, "disagree": 0}, "mean_difference": 0.177, "mean_absolute_difference_as_percent_of_the_mean_size": 1.9, "mean_absolute_difference_in_changes_between_members_as_percent_of_their_mean_size": 4.5}}}, {"quantity": "the peak of the total cross section for ionisation by electrons, in Å²", "methods_and_checks": ["The binary-encounter-Bethe (BEB) model, on PySCF's Hartree–Fock orbitals with its threshold moved to DFT's ionisation energy, or on G₀W₀'s levels from ωB97X-D3(BJ). Both have core potentials beyond Ne. On 13 measured peak cross sections of main-group molecules (etchants, CO2 and halides of Si, Ga, Ge and Sn), BEB on Hartree–Fock's levels is off by a mean of 1.54 Å² (20.6%), and it misses the limits that were set beforehand (20% in values, 50% in their differences, and 85% of those with the right sign). On those 13, BEB on G₀W₀'s levels is off by 22.7%, and misses the limits too. On 7 more (alcohols, oxides of nitrogen and C2H2), which are too few to judge, the two are off by 12.5% and 20.6%, or 16.1% and 19.5% with a rough value for SiMe4."], "members": [{"member": "SiH4", "BEB on Hartree–Fock's levels": 5.17, "BEB on G₀W₀'s levels": 5.05}, {"member": "SiH3(vinyl)", "BEB on Hartree–Fock's levels": 8.97, "BEB on G₀W₀'s levels": 9.68}, {"member": "Si(vinyl)4", "BEB on Hartree–Fock's levels": 22.2, "BEB on G₀W₀'s levels": 24.6}], "agreement": {"BEB on G₀W₀'s levels against BEB on Hartree–Fock's levels": {"on_each_member's_sign": {"agree": 3, "disagree": 0}, "on_each_pair's_order": {"agree": 3, "disagree": 0}, "mean_difference": 0.997, "mean_absolute_difference_as_percent_of_the_mean_size": 8.9, "mean_absolute_difference_in_changes_between_members_as_percent_of_their_mean_size": 14.8}}}, {"quantity": "the mean static electronic polarisability, in Å³", "methods_and_checks": ["ωB97M-V without its VV10 term, in PySCF, with all electrons in x2c-TZVPPall and diffuse functions. The polarisability is the electronic part alone, from the dipole in small static fields. The check that follows covers only the members that are marked as within it. On 16 measured polarisabilities (of hydrides, halides, three metallocenes and OsO4), ωB97M-V is off by a mean of 0.31 Å³ (3.6%), which passes the limit of 6% that was set beforehand, as do its trends."], "members": [{"member": "SiH4", "note": "It's within the check.", "ωB97M-V": 4.61}, {"member": "SiH3(vinyl)", "ωB97M-V": 8.1}, {"member": "Si(vinyl)4", "ωB97M-V": 18.6}]}]}